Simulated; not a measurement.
{"formula": "Hf3Fe2Ga6", "space_group": "Pmmn", "property": "magnetic ground state among collinear orders", "method": {"name": "r²SCAN", "program": "dft", "known_error": "On metals of V to Ni other than oxides and halides in our tests, it told rightly whether a magnet has a net moment or is an antiferromagnet in 82 of 96, made strong magnets' net moments 14% too large on average, and gave moments to 13 of 22 that have no magnetic order. Its competing phases and elements may have used any of our builds. Put on one zero, their energies agreed within 0.13 meV per atom in nine of ten, but about one magnetic run in fifty ended in another state."}, "notes": ["The moments are spins alone, and a site's is that within a sphere whose radius is about 0.4 of its atom's shortest bond.", "A label such as Hf1 counts that element's sites, in the structure's order.", "The values with spin–orbit coupling rest on a further run, with no atom moved and the spins started along c. All the others leave it out.", "r²SCAN puts the magnetic metals Cr, Fe and Co too low in energy beside many of their compounds, so one that has been made can seem unstable, most of all where that element is among its competing phases.", "Plain r²SCAN's moments in the antiferromagnetic metals that we tested were about right where the measured ones are large, but 1 to 2 μB too high where those are about 2 μB or less. Plain r²SCAN also gives moments, small or large, to many metals that have no magnetic order."], "caution": "Some of these results are doubtful; see the notes after them.", "values": {"magnetic_order": "antiferromagnetic", "kind_of_order_is_decided_in_this_method": false, "net_moment_μB_per_formula_unit": 0.0, "site_moments_μB": {"Hf1": [0.07, -0.07], "Hf2": [0.06, -0.06], "Fe": [2.55, -2.55], "Ga2": [0.05, -0.05]}, "with_spin_orbit": {"sizes_of_spin_moments_μB": {"Fe": 2.54}}, "without_it_on_the_same_k_points": {"sizes_of_spin_moments_μB": {"Fe": 2.54}}, "list_of_orders": [{"order": "the ground state's order (spins opposed in none of the Fe–Fe pairs at 2.65 Å, none at 4.35 Å and all at 7.62 Å)", "energy_meV_per_magnetic_atom": -1.8}, {"order": "parallel spins", "energy_meV_per_magnetic_atom": 0}, {"order": "spins opposed in none of the Fe–Fe pairs at 2.65 Å, half at 4.35 Å and all at 7.62 Å", "energy_meV_per_magnetic_atom": 18.5}, {"order": "spins opposed in none of the Fe–Fe pairs at 2.65 Å, half at 4.35 Å and none at 7.62 Å", "energy_meV_per_magnetic_atom": 25}, {"order": "spins opposed in all of the Fe–Fe pairs at 2.65 Å, all at 4.35 Å and all at 7.62 Å", "energy_meV_per_magnetic_atom": 153}]}, "structure": {"origin_choice": 2, "cell": {"a": 5.298, "b": 8.709, "c": 7.62}, "sites": [["Hf", "2a", 0.25, 0.25, 0.2202], ["Hf", "4e", 0.25, 0.5325, 0.6521], ["Fe", "4c", 0, 0, 0], ["Ga", "2a", 0.25, 0.25, 0.8652], ["Ga", "2b", 0.25, 0.75, 0.9341], ["Ga", "4e", 0.25, 0.5618, 0.2667], ["Ga", "4f", 0.0104, 0.25, 0.5453]], "relaxed_in": "r²SCAN", "starting_structure": "a guess, made by putting other elements into another crystal's structure, and relaxing or resizing it with learned potentials"}, "ground_state": {"method": "r²SCAN", "program": "dft", "energy_above_hull_meV_per_atom": 1}, "notes_on_the_results": {"notes": ["By their coarse meshes of k-points, the list's energies can be several meV off.", "The magnetic order is undecided, since the lowest states are too close to rank with confidence. One of them has a net moment of 4.5 μB per formula unit, and the values are for another. Spins are parallel out to 6.86 Å, and opposed in all of the Fe–Fe pairs at 7.62 Å and in none at 7.95 Å. The spins form alternating (001) layers, 7.6 Å apart.", "This is the lowest state found from 22 collinear starts. The list's distances and energies, per Fe, are from rougher runs with fewer k-points, on the structure relaxed from parallel spins. With the two compared states relaxed and with the full k-points, this state lies 1.4 meV per Fe below parallel spins. The list leaves out further states, from +36 up."]}}